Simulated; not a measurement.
{"material": "amorphous SiO₂/largely crystalline HfO₂ with an oxide layer of 75% Ga and 25% Be", "family": "dipole layers between amorphous silica and largely crystalline hafnia", "design": {"dopant": "Be", "codopant": "Ga", "share": 75}, "added_cations_1e14_per_cm2": {"Be": 1.81, "Ga": 5.44}, "method": "Learned potentials made this structure. NEP89 quenched the two films, and PET-MAD relaxed them, and then, with every mass set to 25 u, melted the middle of the stack at 5000 K, held it at 3200 K for 4.5 ps, cooled it to 1400 K in 9 ps and then to 100 K, and relaxed it. r²SCAN at 500 eV (PAW, Γ point, dipole correction) then relaxed it for up to 12 steps, towards 0.12 eV/Å. Atoms tagged 0 stayed where the potentials put them, and those tagged 2 moved as one body. The undoped stacks' and crystalline oxides' values were calculated beforehand in the DFT code, with the same PAW files. A threshold shift is the vacuum step of a blank, which is the same stack with a layer of HfO₂, less this stack's.", "check_against_measurements": "This method missed its check: for six elements, differences between mean shifts were 0.32 V off, where 0.25 was allowed and predicting no change gives 0.44. That supports a large change's direction, and not its size. The other quantities are unchecked. No measured shift was compared for Be. No measured shift was compared for Ga.", "limits": "There is no silicon channel, gate metal or fixed charge, and the layer was put at the interface by hand. The potentials have no explicit long-range electrostatics. PET-MAD's energies favour large dipoles more than r²SCAN's do, so it probably exaggerates differences between layers. The slab's free faces can set its gap. The melt's height is fixed by an assumed volume for each oxide, which the added thickness mostly repeats.", "note": "This is one small glass. Its step scatters from glass to glass by 0.6 to 1.2 V, depending on the layer, so only the mean of many is a prediction. A state's shares are as the DFT code divides it among the atoms, and another division would give other shares.", "zero_of_the_shifts": "The blank only adds HfO₂ to HfO₂, which should shift nothing, yet its vacuum step lies 0.26 ± 0.05 V from that of the stack with no layer, for an unknown cause. So the zero of these shifts is unsure by about that much, and those from the blank were mostly more negative than the measured ones.", "threshold_shift_of_all_cells_V": {"mean": 0.163, "standard_error": 0.08, "cells": 128, "mean_from_the_stack_with_no_layer": 0.428}, "r2SCAN": {"vacuum_step_hafnia_less_silica_eV": -1.768, "slab_gap_eV": 4.174, "highest_filled_state_shares": {"Si": 0.0, "O": 0.94, "Hf": 0.05, "Be": 0.0, "Ga": 0.0}, "lowest_empty_state_shares": {"Si": 0.0, "O": 0.41, "Hf": 0.56, "Be": 0.0, "Ga": 0.03}, "threshold_shift_V": 0.162, "largest_force_left_eV_per_angstrom": 0.075, "dopants": {"Be": {"effective_coordination_number": 3.22, "oxygen_bond_angstrom": 1.579, "share_of_its_oxygens_on_Si": 0.5, "share_of_its_oxygens_on_Hf": 0.5}, "Ga": {"effective_coordination_number": 4.17, "oxygen_bond_angstrom": 1.872, "share_of_its_oxygens_on_Si": 0.19, "share_of_its_oxygens_on_Hf": 0.71}}, "Si_O_Si_bridges": 41, "oxygens_on_one_Si": 14, "O_O_bonds": 0}, "structure_from_the_learned_potentials": {"cell_angstrom": [10.5, 10.5, 28.0], "elements": "Si Si O O Si O O Si O Si Si Si O O O O Si Si O O O O Si O O O O O Si O Si O O O O O Si O Si O Si O O O O O O O O O Si O Si Si Si Si O Si O O O O O Si Si O O O O O O Si O Hf O Hf O O O O O O O O O Hf O Hf Hf O O O O O O Hf Hf O Hf Hf O O O O O O Hf Hf O Hf Hf Hf O O Hf O Hf O O Hf O Hf O O Hf Hf O Hf O O O O O O Hf O O O O Hf O Hf O O Be Ga O O Ga O Be O Ga O O O O Ga Ga Ga O O O", "tags": "0110000100011010001011010101101001010110101110000001011100011110110101012221211111212112122112121111211222211121222122222222121122211122112211111111111111111111111", "positions_angstrom": [[4.136, 7.156, 6.259], [5.529, 10.046, 13.411], [7.512, 2.124, 10.78], [8.192, 3.64, 8.577], [0.783, 10.255, 5.911], [3.46, 0.611, 8.943], [5.888, 6.121, 8.477], [3.032, 5.492, 12.589], [10.328, 5.417, 7.856], [1.398, 2.364, 6.404], [1.23, 7.497, 5.83], [5.397, 6.997, 13.8], [9.615, 9.443, 11.314], [1.045, 3.868, 5.98], [2.57, 2.871, 9.874], [9.166, 0.664, 8.776], [3.33, 0.616, 7.335], [4.938, 7.411, 8.874], [4.099, 6.024, 13.699], [4.761, 0.127, 6.796], [4.101, 0.129, 14.06], [8.721, 5.214, 13.444], [5.347, 4.935, 7.455], [3.059, 0.846, 11.608], [4.253, 4.158, 8.364], [7.367, 5.619, 17.058], [7.31, 9.97, 7.012], [1.517, 6.447, 9.634], [9.37, 7.882, 11.048], [4.71, 5.647, 6.14], [8.368, 3.341, 10.153], [0.608, 2.029, 7.785], [0.932, 1.259, 5.275], [1.009, 0.823, 10.104], [3.703, 7.352, 7.818], [3.701, 4.758, 11.248], [5.804, 9.42, 7.08], [5.074, 2.685, 10.532], [7.803, 5.785, 12.17], [8.168, 1.87, 6.63], [10.395, 1.632, 9.188], [9.794, 10.191, 6.507], [6.69, 10.213, 14.512], [5.839, 0.49, 12.092], [2.413, 6.878, 12.058], [0.265, 6.257, 5.386], [1.03, 7.616, 7.459], [5.348, 8.243, 6.012], [2.071, 10.156, 6.929], [5.714, 8.797, 8.584], [7.937, 3.423, 7.004], [9.921, 2.83, 10.173], [8.584, 0.428, 7.254], [2.644, 1.277, 10.164], [3.945, 3.732, 9.982], [2.496, 7.406, 10.537], [6.418, 3.913, 6.827], [10.377, 4.962, 6.293], [2.784, 7.264, 5.402], [4.13, 7.346, 10.256], [1.953, 8.899, 10.452], [7.998, 4.678, 11.0], [6.238, 2.953, 12.946], [0.256, 6.779, 8.624], [6.116, 2.027, 11.621], [5.326, 8.447, 13.036], [2.973, 2.084, 6.706], [9.592, 7.489, 9.47], [0.846, 8.879, 5.06], [7.927, 7.242, 11.468], [8.918, 4.305, 6.049], [5.723, 0.271, 17.997], [3.595, 0.306, 22.876], [10.215, 7.304, 21.413], [6.081, 2.054, 21.113], [8.657, 5.561, 18.626], [6.079, 5.553, 21.12], [4.733, 7.353, 19.248], [5.28, 9.271, 17.562], [4.772, 3.725, 19.116], [2.108, 5.527, 17.176], [0.847, 7.748, 15.204], [0.83, 9.052, 21.12], [7.486, 7.309, 18.956], [0.827, 5.554, 21.126], [1.023, 7.313, 17.439], [0.578, 3.317, 15.311], [2.302, 2.055, 22.505], [3.339, 1.293, 15.634], [8.844, 3.803, 22.881], [8.804, 2.059, 20.917], [7.284, 0.579, 18.313], [9.96, 3.795, 19.157], [3.557, 2.061, 20.921], [9.829, 0.282, 19.291], [10.215, 3.804, 21.41], [3.413, 2.175, 18.796], [10.113, 5.574, 17.18], [7.011, 3.91, 14.445], [8.71, 2.084, 18.842], [6.08, 9.053, 21.118], [10.186, 1.887, 17.345], [7.467, 3.611, 18.551], [3.556, 9.052, 20.924], [3.593, 3.803, 22.879], [8.802, 5.553, 20.924], [2.301, 5.552, 22.51], [3.444, 8.924, 18.774], [7.831, 8.713, 16.883], [8.794, 8.905, 18.691], [2.301, 9.052, 22.508], [0.901, 3.916, 17.421], [8.844, 0.306, 22.871], [8.842, 7.304, 22.883], [7.55, 9.052, 22.506], [10.44, 9.128, 17.458], [10.218, 0.304, 21.404], [6.402, 3.802, 22.931], [3.552, 5.553, 20.923], [7.552, 2.055, 22.501], [3.592, 7.303, 22.878], [4.968, 0.304, 21.406], [6.405, 0.306, 22.931], [1.152, 3.802, 22.937], [3.387, 5.582, 18.808], [7.55, 5.552, 22.508], [4.834, 5.698, 17.436], [10.185, 6.642, 13.936], [1.155, 0.305, 22.931], [1.152, 7.306, 22.94], [6.402, 7.304, 22.933], [8.298, 2.701, 15.142], [4.791, 0.396, 19.351], [2.295, 0.357, 18.758], [4.964, 3.803, 21.406], [8.804, 9.05, 20.923], [2.58, 2.619, 16.962], [2.173, 7.251, 19.161], [0.83, 2.056, 21.118], [4.965, 7.302, 21.407], [2.609, 8.513, 17.081], [6.147, 7.3, 17.327], [9.994, 7.269, 19.152], [2.159, 3.789, 19.094], [1.68, 3.42, 14.183], [9.857, 1.898, 15.43], [2.586, 2.15, 14.017], [1.844, 4.714, 13.379], [8.139, 9.353, 15.165], [1.671, 0.277, 16.012], [2.78, 0.746, 13.093], [5.865, 7.246, 15.306], [0.741, 0.269, 17.779], [10.376, 7.079, 12.062], [4.843, 1.35, 17.133], [6.422, 5.87, 13.044], [1.431, 10.228, 13.229], [5.996, 4.218, 17.514], [0.788, 9.588, 14.864], [0.877, 9.869, 11.509], [8.843, 7.932, 14.249], [5.701, 3.621, 15.814], [9.658, 0.058, 15.064]]}, "structure_after_r2SCAN": {"cell_angstrom": [10.5, 10.5, 28.0], "elements": "Si Si O O Si O O Si O Si Si Si O O O O Si Si O O O O Si O O O O O Si O Si O O O O O Si O Si O Si O O O O O O O O O Si O Si Si Si Si O Si O O O O O Si Si O O O O O O Si O Hf O Hf O O O O O O O O O Hf O Hf Hf O O O O O O Hf Hf O Hf Hf O O O O O O Hf Hf O Hf Hf Hf O O Hf O Hf O O Hf O Hf O O Hf Hf O Hf O O O O O O Hf O O O O Hf O Hf O O Be Ga O O Ga O Be O Ga O O O O Ga Ga Ga O O O", "tags": "0110000100011010001011010101101001010110101110000001011100011110110101012221211111212112122112121111211222211121222122222222121122211122112211111111111111111111111", "positions_angstrom": [[4.136, 7.156, 6.259], [5.617, 9.921, 13.193], [7.541, 2.063, 10.692], [8.192, 3.64, 8.577], [0.783, 10.255, 5.911], [3.46, 0.611, 8.943], [5.888, 6.121, 8.477], [3.056, 5.496, 12.522], [10.328, 5.417, 7.856], [1.398, 2.364, 6.404], [1.23, 7.497, 5.83], [5.453, 6.915, 13.66], [9.627, 9.368, 11.35], [1.045, 3.868, 5.98], [2.562, 2.879, 9.869], [9.166, 0.664, 8.776], [3.33, 0.616, 7.335], [4.938, 7.411, 8.874], [4.123, 5.985, 13.644], [4.761, 0.127, 6.796], [4.214, 0.019, 13.864], [8.767, 5.135, 13.362], [5.347, 4.935, 7.455], [3.165, 0.794, 11.503], [4.253, 4.158, 8.364], [7.56, 5.497, 16.759], [7.31, 9.97, 7.012], [1.516, 6.399, 9.617], [9.366, 7.826, 11.01], [4.71, 5.647, 6.14], [8.39, 3.308, 10.128], [0.608, 2.029, 7.785], [0.932, 1.259, 5.275], [1.012, 0.817, 10.096], [3.703, 7.352, 7.818], [3.729, 4.756, 11.204], [5.804, 9.42, 7.08], [5.093, 2.657, 10.454], [7.846, 5.748, 12.112], [8.168, 1.87, 6.63], [10.4, 1.626, 9.179], [9.794, 10.191, 6.507], [6.824, 10.073, 14.246], [5.895, 0.361, 11.87], [2.42, 6.892, 12.033], [0.265, 6.257, 5.386], [1.03, 7.616, 7.459], [5.348, 8.243, 6.012], [2.071, 10.156, 6.929], [5.714, 8.797, 8.584], [7.937, 3.423, 7.004], [9.947, 2.823, 10.17], [8.584, 0.428, 7.254], [2.643, 1.286, 10.133], [3.956, 3.714, 9.955], [2.492, 7.38, 10.491], [6.418, 3.913, 6.827], [10.377, 4.962, 6.293], [2.784, 7.264, 5.402], [4.127, 7.322, 10.248], [1.934, 8.859, 10.337], [8.014, 4.639, 10.956], [6.249, 2.797, 12.851], [0.256, 6.779, 8.624], [6.132, 1.928, 11.494], [5.37, 8.328, 12.838], [2.973, 2.084, 6.706], [9.574, 7.511, 9.417], [0.846, 8.879, 5.06], [7.915, 7.215, 11.432], [8.918, 4.305, 6.049], [5.933, 0.185, 17.676], [3.847, 0.194, 22.56], [10.467, 7.192, 21.097], [6.333, 1.943, 20.796], [8.889, 5.451, 18.302], [6.33, 5.442, 20.804], [4.986, 7.27, 18.937], [5.506, 9.181, 17.264], [5.009, 3.599, 18.833], [2.313, 5.413, 16.886], [1.047, 7.622, 14.955], [1.082, 8.94, 20.804], [7.744, 7.178, 18.686], [1.079, 5.443, 20.81], [1.265, 7.204, 17.123], [0.677, 3.201, 15.064], [2.554, 1.943, 22.188], [3.509, 1.244, 15.372], [9.095, 3.691, 22.565], [9.056, 1.948, 20.601], [7.486, 0.537, 17.975], [10.195, 3.697, 18.839], [3.809, 1.949, 20.604], [10.056, 0.169, 18.987], [10.466, 3.692, 21.094], [3.624, 2.076, 18.506], [10.31, 5.476, 16.823], [7.11, 3.79, 14.274], [8.914, 1.978, 18.544], [6.332, 8.941, 20.801], [10.382, 1.776, 17.07], [7.7, 3.536, 18.305], [3.807, 8.94, 20.608], [3.845, 3.692, 22.563], [9.053, 5.441, 20.608], [2.553, 5.441, 22.193], [3.678, 8.842, 18.457], [8.034, 8.618, 16.635], [9.049, 8.781, 18.389], [2.552, 8.941, 22.192], [1.09, 3.814, 17.14], [9.095, 0.195, 22.555], [9.094, 7.192, 22.567], [7.802, 8.94, 22.189], [10.679, 9.027, 17.146], [10.47, 0.192, 21.088], [6.654, 3.691, 22.614], [3.804, 5.441, 20.607], [7.804, 1.943, 22.185], [3.844, 7.191, 22.562], [5.22, 0.193, 21.09], [6.656, 0.194, 22.614], [1.404, 3.69, 22.62], [3.585, 5.483, 18.51], [7.802, 5.441, 22.192], [5.04, 5.589, 17.172], [10.362, 6.444, 13.772], [1.407, 0.193, 22.615], [1.404, 7.194, 22.624], [6.654, 7.193, 22.617], [8.414, 2.574, 14.931], [5.03, 0.298, 19.045], [2.514, 0.257, 18.482], [5.216, 3.692, 21.089], [9.056, 8.938, 20.606], [2.751, 2.545, 16.696], [2.421, 7.171, 18.852], [1.082, 1.944, 20.801], [5.216, 7.19, 21.091], [2.849, 8.417, 16.768], [6.356, 7.2, 17.107], [10.252, 7.149, 18.825], [2.385, 3.696, 18.819], [1.769, 3.339, 13.967], [9.978, 1.767, 15.175], [2.723, 2.12, 13.786], [1.838, 4.717, 13.274], [8.279, 9.22, 14.893], [1.85, 0.202, 15.761], [2.86, 0.646, 12.947], [6.013, 7.216, 15.113], [0.953, 0.178, 17.504], [10.376, 6.89, 11.889], [5.008, 1.244, 16.842], [6.437, 5.748, 12.933], [1.532, 10.163, 13.078], [6.197, 4.111, 17.293], [0.927, 9.464, 14.691], [0.88, 9.823, 11.406], [9.038, 7.772, 14.092], [5.811, 3.471, 15.636], [9.788, -0.065, 14.825]]}, "run_times": ["melt and quench of 2 cells with the learned potential PET-MAD, 64 runs (163 atoms): 2,956 to 6,486 s each on 4 vCPUs (AMD EPYC).", "r²SCAN relaxation, 128 runs (163 atoms): 114 to 1,093 s each on 16 vCPUs (AMD EPYC, Intel Xeon).", "HSE06 single point, 4 runs (163 atoms): 380 to 1,127 s each on 16 vCPUs (AMD EPYC, Intel Xeon)."]}